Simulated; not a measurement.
{"formula": "Ta4AlC3", "space_group": "P6_3/mmc", "property": "the elastic constants, and the bulk, shear and Young's moduli", "method": {"name": "small strains, starting from the crystal as relaxed in revPBE+D3", "program": "our DFT code", "run_in": "revPBE+D3", "as_run": ["Our DFT code strained the relaxed crystal, in revPBE+D3."], "in_general": "The cell is strained slightly along each independent direction, its atoms are relaxed, and the elastic constants are read from the stresses, in the ground state's own method and magnetic order. The moduli are Hill's means for a dense polycrystal at 0 K. They say how a perfect crystal gives at first, and nothing of when it yields or breaks. Our DFT code, VASP or ABINIT gives the forces and stresses, and our own scripts fit the constants to them. Outside our DFT code they also relax the atoms, and they correct VASP's stress for its cutoff.", "caveats": ["Two forms have this group. This is α, of the Ti₄AlN₃ type, and β is calculated apart."]}, "notes": ["Our DFT code strained the relaxed crystal, in revPBE+D3."], "caution": "Some of these results are doubtful; see the notes after them.", "structure": {"cell": {"a": 3.103, "c": 23.93}, "sites": [["Ta", "4e", 0, 0, 0.1584], ["Ta", "4f", "1/3", "2/3", 0.0553], ["Al", "2c", "1/3", "2/3", 0.25], ["C", "2a", 0, 0, 0], ["C", "4f", "1/3", "2/3", 0.6084]], "relaxed_in": "revPBE+D3", "starting_structure": "a measured one from the Crystallography Open Database"}, "values": {"bulk_modulus_in_GPa": 256, "shear_modulus_in_GPa": 166, "Young's_modulus_in_GPa": 410}, "notes_on_the_results": {"notes": ["Elastic constants in GPa (atoms relaxed under strains of about 2%, x along a and y in the plane of a and b): C₁₁ = 470, C₁₂ = 162, C₁₃ = 159, C₃₃ = 405, C₄₄ = 200.", "A polycrystal, by Hill's mean: bulk modulus 256 GPa, shear modulus 166 GPa, Young's modulus 410 GPa, Poisson's ratio 0.23.", "A strain moves atoms by up to 0.06 Å, so a constant may depend on the strain's size."]}, "run_times": {"this_calculation": ["Our DFT code, revPBE+D3 relaxation in a fixed cell for the elastic constants, 5 runs (16 atoms, 1,452 k-points): from 9 s (3 steps) to 98 s (6 steps) on 16 vCPUs (AMD EPYC), summing to 3.4 min.", "Our DFT code, revPBE+D3 single point for the elastic constants (16 atoms, 1,452 k-points): 7 s on 16 vCPUs (AMD EPYC).", "Together these used 56 vCPU-minutes."]}}